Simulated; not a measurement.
{"fragment": "CH3O", "formula": "CH3O", "covered_by": "Cl*, 10 in the cell, or 8.9 a nm²", "face": "Mo(110)", "about": "Part of a network of reactions for the thermal atomic layer deposition of Mo on itself. The slab was cut from the crystal at rev-vdW-DF2's lattice (a = 3.149 Å), and is 6.7 Å thick, with its lowest 50% of atoms held. In rev-vdW-DF2's tests of this slab with Cl, CO and an adatom, a finer k-mesh than the energies' moved an energy of adsorption by up to 0.03 eV (1.5%), a wider cell (where the site was the same) by 0.02 eV (0.8%), and more held layers by 0.02 eV (0.9%), where the percentages are of those energies' mean size. ", "method": "Plane-wave PAW DFT in our DFT code. rev-vdW-DF2 made the structures and vibrations, from starts that learned potentials proposed, and r²SCAN+rVV10, optB88-vdW and RPBE are single points on those structures. optB88-vdW is close kin to rev-vdW-DF2, so their agreement shows little. RPBE has no dispersion, so it binds large fragments too weakly, to the slab and to each other. A star marks what is adsorbed. Energies are electronic, with no zero-point energy unless they say so. PET-MAD ran with D3 dispersion. The slab is Mo64, with its lowest 32 atoms held, in a cell of 1.12 nm² by 22.5 Å, with a dipole correction. Its k-mesh is 2×2 shifted for structures and 3×3 for energies, which are extrapolated from a Gaussian smearing of 0.2 eV. Each energy had a search for lower electronic states. rev-vdW-DF2's also tested for a magnet, and the other methods have spin only where it found one. In a bond or a structure the slab's atoms are marked (s) and the layer's (l), and z is from the slab's highest atom under the layer alone. Atoms count as bonded within 1.22 times the sum of their covalent radii plus 0.1 Å, and hollows of different stacking aren't told apart. Wavenumbers are with the slab held still, so by the reduced mass the stretch of a bond to one of its atoms is too low, by up to about half where that atom is much the lighter. The layer is held still too, so the stretch of a heavy atom's bond to one of its light atoms can be several times too low. The layer's copies are spectators, and whatever the equation names is added to them. Every structure has that same count, which stay whole on the slab but are arranged anew, and its energy is taken against the layer alone, as its own search arranged it, which needn't be the lowest way. What is added can squeeze the spectators into the rest of a small cell, which can cost more than on a wide face at this coverage. Only a metal atom that is added, bare or in a complex, may bond to spectators, and not if one of its ligands is their like. Any other bond to one counts as another species, and so as another step. Whether such a layer would form, or last at a process's temperature, isn't tested here.", "the_layer_alone_in_rev-vdW-DF2": {"copies_by_their_bonds": {"Cl to 3 Mo": 10}}, "known_errors": ["Against 9 binding energies of H, O and small molecules on Ru, Rh and Ir, derived from measurements, the mean absolute error was 0.33 eV (29% of the mean size) in rev-vdW-DF2, 0.49 (43%) in r²SCAN+rVV10, 0.33 (29%) in optB88-vdW and 0.29 (25%) in RPBE. In rev-vdW-DF2, all of them were too strong. RPBE's error is mostly that of NH₃ and two alkanes, which it binds too weakly or not at all. In rev-vdW-DF2, 7 differences between them of over 0.2 eV (0.61 on average) were 25% off, and 100% had the right sign. So rev-vdW-DF2 missed our pass mark (0.2 eV and 25%, with differences under 50% off and 85% right in sign). Trends between faces are barely tested. No measured case had a halogen, a precursor or a large ligand, or was on Mo or a compound.", "That check is of clean faces. Among spectators only two values were checked, water's binding among O on Ru and CO's barrier to burning among O on Rh (with 0.44 of a layer, against the measured 0.5), and the mean absolute error was 0.18 eV (20% of the mean size) in rev-vdW-DF2, 0.33 (37%) in r²SCAN+rVV10, 0.18 (21%) in optB88-vdW and 0.27 (30%) in RPBE. These are too few for a pass.", "A lower arrangement may exist. A fragment that is no step's reactant has seldom had such a start.", "Of 161 random states and tops on covered faces, a search twice as long from another seed found one lower by over 0.1 eV for 29 (18%), by 1.12 eV at most, and only a higher one for 25. It found one for 1 of the 2 that had none.", "In 14 random cases with no spin in the narrower cells, VASP's r²SCAN+rVV10 gave the saddles' heights over their two ends within 0.008 eV of this program's on average (1.0% of their mean size), and 0.04 eV at worst."], "search": "The learned potential PET-MAD relaxed 72 starts, and then 32 changes to the lowest. Some were set aside, as it broke up (2 starts). Another learned potential relaxed the lowest again. DFT relaxed 5 of the proposed structures.", "reaction": "CH4(g) + H2O(g) → CH3O* + 1.5 H2(g)", "its_energy_eV": {"covered": {"rev-vdW-DF2": 0.41, "r²SCAN+rVV10": 0.29, "optB88-vdW": 0.34, "RPBE": 1.74, "range": "1.45 eV, 209% of their mean size (0.12 eV without RPBE)", "signs": "agree"}, "clean": {"rev-vdW-DF2": -0.54, "r²SCAN+rVV10": -0.57, "optB88-vdW": -0.63, "RPBE": 0.31}}, "rise_from_the_clean_face_eV": {"rev-vdW-DF2": 0.94, "r²SCAN+rVV10": 0.86, "optB88-vdW": 0.97, "RPBE": 1.43, "range": "0.57 eV, 54% of their mean size (0.11 eV without RPBE)", "signs": "agree"}, "in_rev-vdW-DF2": {"bonded": "O to 3 Mo", "bonded_on_the_clean_face": "O to 3 Mo", "bonds_to_the_slab_Å": {"O5–Mo(s)": [2.14, 2.16, 2.2]}, "own_bonds_Å": {"C1–H2": 1.1, "C1–H3": 1.1, "C1–H4": 1.1, "C1–O5": 1.45}, "bader_charge_e": -0.55, "bader_charges_e": {"C1": 0.44, "H2": 0.04, "H3": 0.04, "H4": 0.04, "O5": -1.12}, "work_function_eV": {"the_layer_alone": 4.63, "with_it": 4.23}, "wavenumbers_cm-1": "163 211 240 316 375 405 948 1125 1130 1406 1428 1429 2956 3035 3046", "to_the_nearest_spectators_Å": ["H2–Cl(l) 2.68", "H3–Cl(l) 2.82", "O5–Cl(l) 3.06"], "structure_Å": "C1 0.00 0.00 2.76; H2 1.00 0.31 3.07; H3 -0.20 -1.03 3.09; H4 -0.75 0.69 3.17; O5 -0.08 0.04 1.31; Mo(s) -1.57 -0.91 0.07; Mo(s) 1.12 -0.85 -0.21; Mo(s) 0.09 1.74 -0.08; Cl(l) 1.75 2.52 1.77; Cl(l) -2.02 -2.77 1.82; Cl(l) -3.10 0.23 1.76"}, "run_times": ["a search for a fragment's layers with the learned potential PET-MAD (80 atoms): 1,005 s on 16 vCPUs (AMD EPYC).", "anneals by molecular dynamics, and relaxations with a learned potential, and not DFT (74 atoms): 76 s on one shared H100.", "relaxations with a learned potential, and not DFT, 2 runs (74 to 79 atoms): 2 s each on one shared H100.", "rev-vdW-DF2 relaxation of a slab in our DFT code, 10 runs (74 to 79 atoms): 46 to 656 s each on 16 vCPUs (AMD EPYC, Intel Xeon).", "rev-vdW-DF2 single point on a slab in our DFT code, with a search for lower electronic states, 3 runs (74 to 79 atoms): 24 to 932 s each on 16 vCPUs (AMD EPYC, Intel Xeon).", "a search for a fragment's poses with the learned potential PET-MAD (69 atoms): 102 s on 16 vCPUs (AMD EPYC).", "a search for a fragment's poses among spectators with the learned potential PET-MAD (79 atoms): 288 s on 16 vCPUs (AMD EPYC).", "r²SCAN+rVV10 single point on a slab in our DFT code, with a search for lower electronic states, 2 runs (74 to 79 atoms): 142 to 178 s each on 16 vCPUs (AMD EPYC).", "optB88-vdW single point on a slab in our DFT code, with a search for lower electronic states, 2 runs (74 to 79 atoms): 40 to 110 s each on 16 vCPUs (AMD EPYC, Intel Xeon).", "RPBE single point on a slab in our DFT code, with a search for lower electronic states, 2 runs (74 to 79 atoms): 28 to 38 s each on 16 vCPUs (AMD EPYC).", "rev-vdW-DF2 force constants of an adsorbate by finite differences in our DFT code (79 atoms): 1,329 s on 16 vCPUs (Intel Xeon)."]}